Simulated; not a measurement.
{"formula": "HfNiIrAl", "space_group": "F-43m", "property": "magnetic moments under pressure", "method": {"name": "r²SCAN, from cells of slightly less and more volume with the shape and atoms relaxed, at 0 K", "program": "dft", "known_error": "In our tests of r²SCAN on three strongly magnetic metals, the net moment's fall with pressure was within 12% of the measured one in two of them, but three times too small in YFe₂, and in 29 crystals whose d ln m/d ln V was 1 or more, another meta-GGA found no magnetic order in half, and typically differed by a factor of two in the rest."}, "notes": ["The values leave out spin–orbit coupling.", "The remaining notes are on the crystal's structure and ground state.", "r²SCAN can give a metal moments that are too large, or that the real one lacks, and can choose the wrong order."], "structure": {"cell": {"a": 6.195}, "sites": [["Hf", "4a", 0, 0, 0], ["Ni", "4c", 0.25, 0.25, 0.25], ["Ir", "4d", 0.75, 0.75, 0.75], ["Al", "4b", 0.5, 0.5, 0.5]], "relaxed_in": "r²SCAN", "starting_structure": "a calculated one from the Alexandria database"}, "values": {"log_moment_slope_with_log_volume": 0.99, "hydrostatic_bulk_modulus_GPa": 201}, "ground_state": {"method": "r²SCAN", "program": "dft", "energy_above_hull_meV_per_atom": 9, "magnetic_order": "antiferromagnetic"}, "notes_on_the_results": {"notes": ["With 2% less and more volume (steps of 0.02 in ln V), and the shape and atoms relaxed, in the same magnetic order, the pressure changes by +4.20 and −3.85 GPa, which is a bulk modulus of 201 GPa.", "The integral of the spin density's size, which is 0.29 μB per atom, changes by −2.02% when squeezed and by +1.93% when stretched, so d ln m/d ln V is 0.99.", "The remaining notes are on the crystal's structure and ground state.", "Spin–orbit coupling takes the ground state's density of states at the Fermi level from 0.05 to 0.10 per eV per atom."]}, "run_times": {"this_property": ["r²SCAN relaxation in a fixed cell, 5 runs (8 atoms, 864 k-points, spin-polarised): from 14 s (3 steps) to 25 s (2 steps) on 16 vCPUs, summing to 91 s."]}}